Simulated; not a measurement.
{"property": "binding of a point defect to a dislocation", "host": "Ge", "host_structure": "diamond-cubic", "dislocation": "90° Shockley partial", "burgers_vector": "1/6⟨112⟩, 2.32 Å long", "line": "⟨110⟩", "glide_plane": "{111}", "form": "glide set, with the single-period reconstruction, which in r²SCAN lies 0.05 eV/Å above the lowest form found", "defect": "Al in place of Ge", "series": ["Substitutes for Ge, and its vacancy, at the 90° Shockley partial (single period) in Ge, by defect", "Al in place of Ge at the dislocations of Ge, by dislocation", "Substitutional Al at the 90° Shockley partial (single period) in diamond-cubic elements, by host"], "definition": "The defect's energy in the perfect crystal less that at its best place found at the core, each over the same cell without it, so that a positive value means attraction. The defect is defined by the atoms added and removed, and may take any shape. The main value has the Fermi level at the middle of each method's own gap, and on each side the charge that HSE06 makes stable there, among those found. The cores' own bands keep their filling.", "cell": "A periodic cell of 576 atoms, 16.1 Å long along the line, has two straight dislocations of opposite sign, joined by a ribbon of intrinsic stacking fault. Each lies 20 Å from the nearest other, and the cell was strained to cancel its mean stress, except along the line. One dislocation takes the defect.", "method": "Plane-wave PAW DFT in our DFT code, at 0 K, with no vibrations or spin–orbit coupling. Every run has a cutoff of 330 eV (the middle of its fade, and below the program's default for many elements), with our DFT code's larger frozen core for Ge, and Gaussian smearing of 0.01 eV. r²SCAN relaxed the structures, at its own lattice. The values in HSE06 and a dielectric-dependent r²SCAN hybrid (5.6% exact exchange, which is 1/ε∞ in r²SCAN) are single points on those. Each supercell's energy follows our DFT code's search for lower electronic states, magnetic ones included. The reference is a perfect supercell of 576 atoms with the same length along the line. Forces are under 0.02 eV/Å, at the k-point (¼, ¼, ¼). Charged cells have Kumagai and Oba's correction, with r²SCAN's static permittivity (a mean of 17.7), and the two cells are aligned by the potential at the atoms farthest from the cores. A charge counts only where our own test finds its carriers bound to the defect, and not spread through the cell or along a core. A carrier that only a hybrid's own relaxation would trap is missed.", "search": "At the core the learned potential PET-MAD made 66 relaxations, from unlike sites and from random leaps. At each charge of the main search another learned potential relaxed 46 starts. DFT relaxed 13 structures: the lowest of those and some sites picked for their strain or bonding, and at other charges its own lowest and some with a bond opened. The perfect crystal was searched likewise, with 3 in DFT.", "known_errors": "This kind of calculation missed its small check against measurements. In Si, r²SCAN binds neutral O 44% and neutral B 90% more strongly than measured, and neutral Au 53% more weakly, though measurements average over sites. A weaker check of sites, mostly against images of nitride alloys, passed with 9 of 10: in eight cases in GaN, AlN and diamond (four from one experiment) r²SCAN puts the solute on the observed side of the core, as its size alone would, and in GaN it picks the dislocation that gathers more Al, but not the one that gathers more Mg. Binding energies in other hosts, and the charge levels, are unchecked. In 15 repeats, a cell with 1.8 times the atoms changed r²SCAN's binding by 0.025 eV (3%) on average, and by up to 0.08 eV (20%) for a charged dopant in GaAs. In 5, a longer line changed it by 0.016 eV (1%) on average. In 29 random cases, two searches from different seeds, one twice as wide and neither with exchanges of atoms, gave main values within 0.05 eV in 25. For a vacancy and an interstitial in SiC they differed by 0.6 and 0.7 eV (19 and 66%). In 6 cases the energy at some charge differed by over 0.1 eV, so the other charges and the levels are less sure. On 67 bindings in 14 semiconductors, r²SCAN in VASP differed by 0.024 eV (2%) on average, and at most by 0.18 eV (43%), for Cu in InP. That leaves out five in which VASP ended in another spin state, and those in which it gave no value. In 58 tests of r²SCAN, PBEsol and RPBE on small cells, these settings gave forces within 0.5% of those at 600 eV with the default cores.", "doubts": ["Some of these results are doubtful; see the notes after them."], "charge": {"at_the_core": -1, "in_the_perfect_crystal": -1}, "binding_energy_eV": {"r²SCAN": 0.3, "HSE06": 0.32, "dielectric-dependent r²SCAN hybrid": 0.31}, "agreement": "All find attraction. They span 0.02 eV, or 6% of their mean size.", "by_charge": {"+1": {"r²SCAN at the core": "leaves holes in a band", "r²SCAN in the perfect crystal": "leaves holes in a band"}, "0": {"r²SCAN at the core": "leaves holes in a band", "r²SCAN in the perfect crystal": "leaves holes in a band"}, "−1": {"r²SCAN at the core": "4 Ge at 2.47–2.55 Å, 0.0 μB", "r²SCAN in the perfect crystal": "4 Ge at 2.45 Å, 0.0 μB", "binding_eV": {"r²SCAN": 0.3, "HSE06": 0.32}}}, "charge_levels": {"about": "Transitions between the charges that count, in eV above the perfect crystal's valence edge, so with no shallow, hydrogen-like ones. HSE06 has only the charges that r²SCAN makes stable in or near its gap, at the core or in the crystal. The core's are given only within the window in which the clean core stays neutral, as judged by the clean array's bands and by opening a bond to trap two carriers.", "r²SCAN": {"crystal's_gap": 0.34, "in_the_perfect_crystal": "none found", "window": [0.02, 0.25], "at_the_core": "none found", "binding_eV_with_the_Fermi_level_at_the_window's_ends": [0.3, 0.3]}, "HSE06": {"crystal's_gap": 0.77, "in_the_perfect_crystal": "none found", "window": [0.04, 0.61], "at_the_core": "none found", "binding_eV_with_the_Fermi_level_at_the_window's_ends": [0.32, 0.32]}}, "by_place": {"about": "r²SCAN's binding at each unlike place that it relaxed, with the charge −1 there and in the perfect crystal.", "columns": ["x from the core's middle (Å)", "y", "the clean site's volume (% over the crystal's)", "nearest atoms", "binding (eV)"], "rows": [[0.7, 3.4, 7.0, "4 Ge at 2.47–2.55 Å", 0.3], [-1.7, 2.7, 6.2, "4 Ge at 2.47–2.54 Å", 0.21], [-2.0, 0.2, 1.7, "4 Ge at 2.41–2.52 Å", 0.17], [1.4, -0.7, -0.6, "4 Ge at 2.41–2.55 Å", 0.12], [-1.0, -0.7, 0.8, "4 Ge at 2.41–2.55 Å", 0.12], [10.1, 9.4, 0.1, "4 Ge at 2.45–2.46 Å", 0.01, "between the dislocations"], [-0.4, -4.0, -6.1, "4 Ge at 2.40–2.44 Å", -0.29]]}, "structures_in_r²SCAN": {"about": "Of the main states. Atoms are given in Å from the guest, with z along the line, and at the core y normal to {111}. The crystal's nearest neighbours are 2.46 Å apart. A Löwdin charge depends on its basis, and suits only a comparison of the two places.", "clean_core": {"period_ang": 4.02, "in_8.03_ang_of_line": {"rings_of_3_4_5_or_7_atoms": {"5": 2, "7": 6}, "atoms_without_their_four_usual_neighbours": {}}, "shortest_and_longest_bonds_ang": {"Ge–Ge": [2.4, 2.56]}, "least_and_greatest_bond_angle_deg": [96, 134]}, "at_the_core": {"ang_from_the_core's_middle": 3.5, "side": "away from the extra half-plane (stretched)", "clean_site's_Voronoi_volume_percent_over_the_crystal's": 7.0, "clean_site's_neighbours": {"Ge": 4}, "electron's_potential_energy_at_the_clean_site_over_the_far_atoms'_eV": -0.15, "nearest_atoms": "4 Ge at 2.47–2.55 Å", "ang_off_its_site": 0.02, "host_atoms_that_moved_over_0.3_bonds": 0, "Lowdin_charge_e": 0.15, "moment_added_to_the_cell_muB": 0.0, "charge_correction_eV": 0.04, "atoms": ["Al 0.00 0.00 0.00", "Ge 1.31 -0.72 -1.96", "Ge 1.31 -0.75 2.02", "Ge -0.01 2.52 -0.02", "Ge -2.42 -0.75 -0.21", "Ge 1.72 -3.16 -1.63", "Ge 0.04 0.01 4.00", "Ge 0.03 0.01 -4.02", "Ge -3.61 0.12 1.80", "Ge -1.17 3.43 1.95", "Ge 3.62 0.16 -2.00", "Ge -1.17 3.42 -2.03", "Ge 2.31 3.45 -0.02", "Ge 3.61 0.16 2.05", "Ge 0.66 -4.13 0.46", "Ge -3.61 0.12 -2.18", "Ge -2.83 -3.18 -0.51", "Ge 1.71 -3.17 2.42"]}, "in_the_perfect_crystal": {"nearest_atoms": "4 Ge at 2.45 Å", "ang_off_its_site": 0.0, "host_atoms_that_moved_over_0.3_bonds": 0, "Lowdin_charge_e": 0.14, "moment_added_to_the_cell_muB": 0.0, "charge_correction_eV": 0.04, "atoms": ["Al 0.00 0.00 0.00", "Ge 1.16 -0.82 2.00", "Ge 1.16 -0.82 -2.00", "Ge 0.00 2.45 0.00", "Ge -2.31 -0.82 0.00", "Ge 0.02 -0.01 4.01", "Ge 0.02 -0.01 -4.01", "Ge 1.17 -3.27 2.02", "Ge -3.49 -0.01 1.99", "Ge -2.34 -3.27 0.00", "Ge -1.15 3.29 1.99", "Ge 3.47 -0.01 2.02", "Ge 1.17 -3.27 -2.03", "Ge 2.30 3.29 0.00", "Ge -3.49 -0.01 -1.99", "Ge 3.47 -0.01 -2.03", "Ge -1.15 3.29 -1.99"]}}, "notes_on_the_results": {"doubts": ["Our DFT code warned of gap_may_close in HSE06 and the dielectric-dependent r²SCAN hybrid."]}, "run_times": ["r²SCAN relaxation of the host alone in the dipole's cell, with a search for lower electronic states, in our DFT code (576 atoms): 386 s on 32 vCPUs (AMD EPYC).", "a search of a defect's sites and shapes, with the learned potential PET-MAD, 2 runs (576 atoms): 143 to 212 s each on 16 vCPUs (AMD EPYC, Intel Xeon).", "r²SCAN relaxation of the defect in the dipole's cell, with a search for lower electronic states, in our DFT code, 13 runs (576 atoms): 28 to 40 s each on one H100.", "relaxations with a learned potential, and not DFT, 6 runs (576 atoms): 4 to 7 s each on one shared H100.", "HSE06 single point of the defect in the dipole's cell, with a search for lower electronic states, in our DFT code (576 atoms): 50 s on one H100.", "HSE06 single point of the host alone in the dipole's cell, with a search for lower electronic states, in our DFT code (576 atoms): 48 s on one H200.", "r²SCAN relaxation of carriers that the clean core traps, in the dipole's cell, with a search for lower electronic states, in our DFT code, 2 runs (576 atoms): 402 to 1,248 s each on 32 vCPUs (AMD EPYC).", "dielectric-dependent r²SCAN hybrid single point of the defect in the dipole's cell, with a search for lower electronic states, in our DFT code (576 atoms): 64 s on one H100.", "dielectric-dependent r²SCAN hybrid single point of the host alone in the dipole's cell, with a search for lower electronic states, in our DFT code (576 atoms): 57 s on one H200.", "r²SCAN relaxation of the host alone in the perfect supercell, with a search for lower electronic states, in our DFT code (576 atoms): 359 s on 32 vCPUs (AMD EPYC).", "r²SCAN relaxation of the defect in the perfect supercell, with a search for lower electronic states, in our DFT code, 3 runs (576 atoms): 29 to 37 s each on one H100.", "HSE06 single point of the defect in the perfect supercell, with a search for lower electronic states, in our DFT code (576 atoms): 50 s on one H100.", "HSE06 single point of the host alone in the perfect supercell, with a search for lower electronic states, in our DFT code (576 atoms): 46 s on one H200.", "dielectric-dependent r²SCAN hybrid single point of the defect in the perfect supercell, with a search for lower electronic states, in our DFT code (576 atoms): 68 s on one H100.", "dielectric-dependent r²SCAN hybrid single point of the host alone in the perfect supercell, with a search for lower electronic states, in our DFT code (576 atoms): 62 s on one H200."]}